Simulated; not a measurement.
{"property": "binding of a point defect to a dislocation", "host": "ZnTe", "host_structure": "zinc-blende", "dislocation": "30° Shockley partial", "burgers_vector": "1/6⟨112⟩, 2.50 Å long", "line": "⟨110⟩", "glide_plane": "{111}", "core": "Zn core", "form": "glide set, unreconstructed", "defect": "Cd in place of Zn", "series": ["Substitutes for Zn, and its vacancy, at the 30° Shockley partial (Zn core) in ZnTe, by defect", "Cd in place of Zn at the dislocations of ZnTe, by dislocation"], "definition": "The defect's energy in the perfect crystal less that at its best place found at the core, each over the same cell without it, so that a positive value means attraction. The defect is defined by the atoms added and removed, and may take any shape. The main value has the Fermi level at the middle of each method's own gap, and on each side the charge that HSE06 makes stable there, among those found. The cores' own bands keep their filling.", "cell": "A periodic cell of 576 atoms, 17.3 Å long along the line, has two straight dislocations of opposite sign, joined by a ribbon of intrinsic stacking fault. Each lies 21 Å from the nearest other, and the cell was strained to cancel its mean stress, except along the line. The two cores are chemically unlike, and can carry opposite charges, which shifts each one's electrostatic potential. One dislocation takes the defect.", "method": "Plane-wave PAW DFT in our DFT code, at 0 K, with no vibrations or spin–orbit coupling. Every run has a cutoff of 330 eV (the middle of its fade, and below the program's default for many elements), with our DFT code's larger frozen core for Te, and Gaussian smearing of 0.01 eV. r²SCAN relaxed the structures, at its own lattice. The values in HSE06 and a dielectric-dependent r²SCAN hybrid (12.7% exact exchange, which is 1/ε∞ in r²SCAN) are single points on those. Each supercell's energy follows our DFT code's search for lower electronic states, magnetic ones included. The reference is a perfect supercell of 576 atoms with the same length along the line. Forces are under 0.02 eV/Å, at the k-point (¼, ¼, ¼). Charged cells have Kumagai and Oba's correction, with r²SCAN's static permittivity (a mean of 10.5), and the two cells are aligned by the potential at the atoms farthest from the cores. A charge counts only where our own test finds its carriers bound to the defect, and not spread through the cell or along a core. A carrier that only a hybrid's own relaxation would trap is missed.", "search": "At the core the learned potential PET-MAD made 56 relaxations, from unlike sites and from random leaps. At each charge of the main search another learned potential relaxed 36 starts. DFT relaxed 19 structures: the lowest of those and some sites picked for their strain or bonding, and at other charges its own lowest and some with a bond opened. The perfect crystal was searched likewise, with 4 in DFT.", "known_errors": "This kind of calculation missed its small check against measurements. In Si, r²SCAN binds neutral O 44% and neutral B 90% more strongly than measured, and neutral Au 53% more weakly, though measurements average over sites. A weaker check of sites, mostly against images of nitride alloys, passed with 9 of 10: in eight cases in GaN, AlN and diamond (four from one experiment) r²SCAN puts the solute on the observed side of the core, as its size alone would, and in GaN it picks the dislocation that gathers more Al, but not the one that gathers more Mg. Binding energies in other hosts, and the charge levels, are unchecked. In 15 repeats, a cell with 1.8 times the atoms changed r²SCAN's binding by 0.025 eV (3%) on average, and by up to 0.08 eV (20%) for a charged dopant in GaAs. In 5, a longer line changed it by 0.016 eV (1%) on average. In 29 random cases, two searches from different seeds, one twice as wide and neither with exchanges of atoms, gave main values within 0.05 eV in 25. For a vacancy and an interstitial in SiC they differed by 0.6 and 0.7 eV (19 and 66%). In 6 cases the energy at some charge differed by over 0.1 eV, so the other charges and the levels are less sure. On 67 bindings in 14 semiconductors, r²SCAN in VASP differed by 0.024 eV (2%) on average, and at most by 0.18 eV (43%), for Cu in InP. That leaves out five in which VASP ended in another spin state, and those in which it gave no value. In 58 tests of r²SCAN, PBEsol and RPBE on small cells, these settings gave forces within 0.5% of those at 600 eV with the default cores.", "charge": {"at_the_core": 0, "in_the_perfect_crystal": 0}, "binding_energy_eV": {"r²SCAN": 0.11, "HSE06": 0.1, "dielectric-dependent r²SCAN hybrid": 0.11}, "by_charge": {"+2": {"r²SCAN at the core": "leaves holes in a band", "r²SCAN in the perfect crystal": "leaves holes in a band"}, "0": {"r²SCAN at the core": "4 Te at 2.80–2.86 Å, 0.0 μB", "r²SCAN in the perfect crystal": "4 Te at 2.79–2.80 Å, 0.0 μB", "binding_eV": {"r²SCAN": 0.11, "HSE06": 0.1}}, "−1": {"r²SCAN at the core": "4 Te at 2.81–2.84 Å, 1.0 μB, but not stable while the clean core is neutral, so the core itself may hold these carriers", "r²SCAN in the perfect crystal": "not calculated"}, "−2": {"r²SCAN at the core": "4 Te at 2.80–2.85 Å, 0.0 μB, but not stable while the clean core is neutral, so the core itself may hold these carriers", "r²SCAN in the perfect crystal": "leaves electrons in a band"}}, "charge_levels": {"about": "Transitions between the charges that count, in eV above the perfect crystal's valence edge, so with no shallow, hydrogen-like ones. HSE06 has only the charges that r²SCAN makes stable, or nearly so, in or near its gap, at the core or in the crystal. The core's are given only within the window in which the clean core stays neutral, as judged by the clean array's bands and by opening or forming a bond to trap two carriers, with like trials of one.", "r²SCAN": {"crystal's_gap": 1.8, "in_the_perfect_crystal": "none found", "window": [0.44, 1.04], "at_the_core": "none found", "binding_eV_with_the_Fermi_level_at_the_window's_ends": [0.11, 0.15]}, "HSE06": {"crystal's_gap": 2.24, "in_the_perfect_crystal": "none found", "window": [0.5, 1.39], "at_the_core": "none found", "binding_eV_with_the_Fermi_level_at_the_window's_ends": [0.1, 0.14]}}, "by_place": {"about": "r²SCAN's binding at each unlike place that it relaxed, with the charge 0 there and in the perfect crystal.", "columns": ["x from the core's middle (Å)", "y", "the clean site's volume (% over the crystal's)", "nearest atoms", "binding (eV)"], "rows": [[1.9, -3.7, 4.2, "4 Te at 2.80–2.86 Å", 0.11], [-1.9, -3.7, 3.3, "4 Te at 2.78–2.86 Å", 0.09], [3.4, -0.1, -1.1, "4 Te at 2.78–2.86 Å", 0.08], [-10.7, -10.7, 0.0, "4 Te at 2.79–2.80 Å", 0.0, "between the dislocations"], [0.0, 0.1, 14.9, "3 Te at 2.72–2.73 Å", 0.0], [-1.3, 3.6, -2.4, "4 Te at 2.76–2.81 Å", -0.07]]}, "structures_in_r²SCAN": {"about": "Of the main states. Atoms are given in Å from the guest, with z along the line, and at the core y normal to {111}. The crystal's nearest neighbours are 2.65 Å apart. A Löwdin charge depends on its basis, and suits only a comparison of the two places.", "clean_core": {"period_ang": 4.32, "in_8.65_ang_of_line": {"rings_of_3_4_5_or_7_atoms": {}, "atoms_without_their_four_usual_neighbours": {"Zn bonded to 3 Te": 2}}, "shortest_and_longest_bonds_ang": {"Zn–Te": [2.56, 2.72]}, "least_and_greatest_bond_angle_deg": [93, 125]}, "at_the_core": {"ang_from_the_core's_middle": 4.2, "side": "away from the extra half-plane (stretched)", "clean_site's_Voronoi_volume_percent_over_the_crystal's": 4.2, "clean_site's_neighbours": {"Te": 4}, "nearest_atoms": "4 Te at 2.80–2.86 Å", "ang_off_its_site": 0.03, "host_atoms_that_moved_over_0.3_bonds": 0, "Lowdin_charge_e": 1.18, "moment_added_to_the_cell_muB": 0.0, "atoms": ["Cd 0.00 0.00 0.00", "Te 1.38 -0.89 2.27", "Te 1.36 -0.90 -2.28", "Te -2.66 -0.82 -0.41", "Te 0.28 2.83 0.32", "Zn -3.89 0.03 1.74", "Zn 1.26 -3.55 2.11", "Zn -2.56 -3.51 -0.29", "Zn 0.03 0.01 4.35", "Zn 0.03 0.00 -4.36", "Zn 3.87 0.02 -2.09", "Zn 1.26 -3.56 -2.26", "Zn 1.58 3.69 -1.86", "Zn -1.94 3.93 0.91", "Zn 3.88 0.02 2.28", "Zn -3.91 0.03 -2.64", "Te -2.50 -0.76 3.93", "Zn 1.59 3.69 2.51"]}, "in_the_perfect_crystal": {"nearest_atoms": "4 Te at 2.79–2.80 Å", "ang_off_its_site": 0.0, "host_atoms_that_moved_over_0.3_bonds": 0, "Lowdin_charge_e": 1.19, "moment_added_to_the_cell_muB": 0.0, "relaxation_volume_from_the_cell's_pressure_ang3": 12.2, "atoms": ["Cd 0.00 0.00 0.00", "Te 1.32 -0.93 -2.28", "Te 1.32 -0.93 2.28", "Te -2.64 -0.93 0.00", "Te 0.00 2.80 0.00", "Zn 0.00 0.00 -4.36", "Zn 0.00 0.00 4.36", "Zn -3.78 0.00 -2.18", "Zn -3.78 0.00 2.18", "Zn -1.26 3.57 2.18", "Zn -1.26 3.57 -2.18", "Zn -2.52 -3.57 0.00", "Zn 2.53 3.57 0.00", "Zn 1.26 -3.57 2.18", "Zn 1.26 -3.57 -2.18", "Zn 3.79 0.00 2.18", "Zn 3.79 0.00 -2.18"]}}, "run_times": ["r²SCAN relaxation of the host alone in the dipole's cell, with a search for lower electronic states, in our DFT code (576 atoms): 57 s on one H100.", "a search of a defect's sites and shapes, with the learned potential PET-MAD, 2 runs (576 atoms): 189 to 269 s each on 16 vCPUs (AMD EPYC).", "r²SCAN relaxation of the defect in the dipole's cell, with a search for lower electronic states, in our DFT code, 19 runs (576 atoms): 54 to 351 s each on one H100.", "relaxations with a learned potential, and not DFT, 7 runs (576 atoms): 3 to 10 s each on one shared H100.", "r²SCAN relaxation of the host after the guest has left, in the dipole's cell, with a search for lower electronic states, in our DFT code, 4 runs (576 atoms): 71 to 90 s each on one H100.", "HSE06 single point of the defect in the dipole's cell, with a search for lower electronic states, in our DFT code, 2 runs (576 atoms): 131 to 138 s each on one H100.", "HSE06 single point of the host alone in the dipole's cell, with a search for lower electronic states, in our DFT code (576 atoms): 124 s on one H100.", "r²SCAN relaxation of carriers that the clean core traps, in the dipole's cell, with a search for lower electronic states, in our DFT code, 6 runs (576 atoms): 71 to 359 s each on one H100.", "HSE06 single point of carriers that the clean core traps, in the dipole's cell, with a search for lower electronic states, in our DFT code, 3 runs (576 atoms): 129 to 148 s each on one H100.", "dielectric-dependent r²SCAN hybrid single point of the defect in the dipole's cell, with a search for lower electronic states, in our DFT code (576 atoms): 193 s on one H100.", "dielectric-dependent r²SCAN hybrid single point of the host alone in the dipole's cell, with a search for lower electronic states, in our DFT code (576 atoms): 190 s on one H100.", "r²SCAN relaxation of the host alone in the perfect supercell, with a search for lower electronic states, in our DFT code (576 atoms): 49 s on one H100.", "r²SCAN relaxation of the defect in the perfect supercell, with a search for lower electronic states, in our DFT code, 4 runs (576 atoms): 52 to 70 s each on one H100.", "HSE06 single point of the defect in the perfect supercell, with a search for lower electronic states, in our DFT code (576 atoms): 131 s on one H100.", "HSE06 single point of the host alone in the perfect supercell, with a search for lower electronic states, in our DFT code (576 atoms): 127 s on one H100.", "dielectric-dependent r²SCAN hybrid single point of the defect in the perfect supercell, with a search for lower electronic states, in our DFT code (576 atoms): 191 s on one H100.", "dielectric-dependent r²SCAN hybrid single point of the host alone in the perfect supercell, with a search for lower electronic states, in our DFT code (576 atoms): 191 s on one H100."]}